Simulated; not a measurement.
{"material": "MoSSe (S–Mo–Se from the bottom) on MoSSe (Se–Mo–S from the bottom), parallel, at −4% biaxial strain", "series": ["MoSSe (S–Mo–Se from the bottom) on MoSSe (Se–Mo–S from the bottom), parallel: the biaxial strain changes"], "method": "Plane-wave PAW DFT in VASP, with static nuclei and a dipole correction, for a free-standing stack. It's relaxed in r²SCAN+rVV10 at 380 eV and 12×12 k-points, and again in each of rev-vdW-DF2, optB86b-vdW and LDA, on that method's own lattice. The lattice is the lone layer's, with the stated strain (positive is tensile). HSE06-D3(BJ) gives single points on the r²SCAN+rVV10 structures, at 350 eV and 9×9 k-points. The RPA is a single point on PBEsol's orbitals at the r²SCAN+rVV10 structures, at 350 eV and 6×6 k-points in a cell 21 Å high, extrapolated from a response of up to 150 eV, without its long-wave term. Levels are generalised Kohn–Sham ones, on the mesh and the lines of symmetry, or for HSE06 on its mesh and at the main method's edges and valleys. Spin–orbit coupling is left out unless it's named, and starts with spin were tried in r²SCAN+rVV10. Each layer's type of structure is assumed, and it may never have been made in that form. The whole upper layer is shifted along the cell's long diagonal, and at each shift only its mean place in the plane is held. Each stacking keeps its symmetry, which in the hollows is threefold. Barriers and stresses are read from a Fourier series through those energies and slopes. Real bilayers switch by moving their walls, so the barrier gives no coercive field. The FFT grids are set by hand, so that compared runs share them, and VASP warns wherever one is under its accurate size.", "definitions": "In the eclipsed stacking the facing anions lie over each other, and the hollow ones are a third and two thirds of the cell's long diagonal from it. A stacking's letters are its planes' sites from the bottom, with capitals for the anions and a space between layers. Two layers are parallel if the sites run the same way from the first plane of each to its second. The binding energy is against the layers alone on the same lattice, per area of one interface, and a spacing is between the facing planes of atoms. The potential's step is the electrostatic potential in the vacuum above less that below, and so is positive where the dipole points up. An electron's vacuum level is that much higher below than above. The polarisation is the dipole per area, which is ε₀ times the step. The moved electrons are those that cross the middle of a gap as the layers are put together.", "known_errors": ["Against measurements, r²SCAN+rVV10's mean absolute error, as a share of their mean, is 16% for the steps of BN's and four dichalcogenides' parallel stacks of 2 to 6 layers (chiefly Wang et al., arXiv:2108.07659, and Cao et al., arXiv:2407.20303; 14 values, mostly too low; 18% in changes between like cases, with 13 of 16 the right way; mark met); 2.8% for a BN bilayer's steps up to 1.7 GPa (arXiv:2609.30491; 5 values, mostly too high; 13% in changes between like cases, with 10 of 10 the right way; mark met); 6% for the splittings at K between the layers of WSe₂ (2 values; 36% in changes between like cases, with 1 of 1 the right way; mark met); 7% for bilayers' shear modes (10 values, mostly too low; 29% in changes between like cases, with 4 of 4 the right way; mark met); 6% for their breathing modes (7 values, mostly too low; 48% in changes between like cases, with 5 of 5 the right way; mark met); 51% for a shear wall's width in WS₂ (Weston et al., arXiv:1911.12664, who don't define it; 1 value, too high; mark missed); 0.3% for hexagonal layers' lattice constants, against their bulk crystals' (11 values, mostly too high; 2.2% in changes between like cases, with 53 of 53 the right way; mark met); 1.6% for the distances between layers' middles, against their bulk crystals' (13 values, mostly too high; 3.4% in changes between like cases, with 67 of 67 the right way; mark met). The marks are our own, and were set beforehand.", "Barriers and binding energies weren't checked against measurements. In an early sample of these bilayers, the bridge's energy differs from the RPA's by 6% (40 cases, and 30% at worst) in r²SCAN+rVV10, and by 77% (40 cases, mostly above, and 124% at worst) in HSE06-D3(BJ). Neither the RPA nor HSE06-D3(BJ) has its own spacings, on which that energy depends steeply.", "The LDA has no long-range dispersion. Its binding energies in an early sample of bilayers differ from r²SCAN+rVV10's by 34% (144 cases, mostly below, and 50% at worst).", "In an early sample, Quantum ESPRESSO differs from VASP by 7% (47 cases, mostly below, and at worst −9.9 against +1.9 mV) in the step, and 11% (56 cases, mostly below, and 18% at worst) in the bridge's energy. Each such percentage is the sum of the differences' sizes over the sum of the values'. A later case can differ by more than the sample's worst.", "A Janus layer's own step differs between the codes through Quantum ESPRESSO's potentials, which were made for PBE. In one MoSSe layer its step is 11% under VASP's with PseudoDojo's and 5% over with SG15's, while harder potentials move VASP's by under 2%.", "Band edges and gaps weren't checked against measurements. These methods' gaps, HSE06's included, are usually under a free layer's quasiparticle gap."], "layers_from_the_bottom": [{"layer": "MoSSe (Se–Mo–S from the bottom)", "structure": "trigonal prismatic (H)", "r²SCAN+rVV10": {"own_lattice_constant_A": 3.236, "strain_percent": -4.0, "size_of_its_own_step_V": 0.776}}, {"layer": "MoSSe (S–Mo–Se from the bottom)", "structure": "trigonal prismatic (H)", "r²SCAN+rVV10": {"own_lattice_constant_A": 3.236, "strain_percent": -4.0, "size_of_its_own_step_V": 0.776}}], "symmetry": "The two hollow stackings are each other's mirror images, with the same energy and opposite dipoles. So only the first is listed, and the bridge and the eclipsed stacking have no vertical dipole.", "lattice_constant_A": {"r²SCAN+rVV10": 3.106, "rev-vdW-DF2": 3.099, "optB86b-vdW": 3.096, "LDA": 3.054}, "binding_energy_in_the_lower_hollow_meV_per_A2": {"r²SCAN+rVV10": 22.61, "LDA": 12.65}, "stackings": {"first hollow": {"sites": "AbA BcB", "spacing_A": {"r²SCAN+rVV10": 3.128, "rev-vdW-DF2": 3.042, "optB86b-vdW": 3.06, "LDA": 2.919}, "potential's_step_mV": {"r²SCAN+rVV10": -54.5, "rev-vdW-DF2": -63.4, "optB86b-vdW": -59.7, "LDA": -84.3, "HSE06-D3(BJ)": -49.7}, "upward_force_left_on_the_upper_layer_eV_per_A_per_cell": {"HSE06-D3(BJ)": -0.132}, "electrons_moved_up_1e12_per_cm2": {"r²SCAN+rVV10": [1.67]}, "rise_of_the_mean_potential_at_the_atoms_between_the_layers_mV": {"r²SCAN+rVV10": -52.8, "rev-vdW-DF2": -60.9, "rev-vdW-DF2 with spin–orbit coupling": -60.9, "optB86b-vdW": -57.3, "LDA": -80.3, "HSE06": -48.4}, "shear_mode_of_rigid_layers_per_cm": {"r²SCAN+rVV10": 18.2, "rev-vdW-DF2": 19.5, "optB86b-vdW": 19.0, "LDA": 22.3}, "breathing_mode_of_rigid_layers_per_cm": {"r²SCAN+rVV10": 31.6, "rev-vdW-DF2": 32.4, "optB86b-vdW": 31.7, "LDA": 32.4}, "gap_eV": {"r²SCAN+rVV10": 1.345, "rev-vdW-DF2": 1.114, "rev-vdW-DF2 with spin–orbit coupling": 1.098, "optB86b-vdW": 1.149, "LDA": 0.986, "HSE06": 1.808}, "valence_and_conduction_edges_against_the_vacuum_above_eV": {"r²SCAN+rVV10": [-5.182, -3.837], "rev-vdW-DF2": [-5.149, -4.035], "rev-vdW-DF2 with spin–orbit coupling": [-5.14, -4.042], "optB86b-vdW": [-5.123, -3.974], "LDA": [-5.09, -4.103], "HSE06": [-5.403, -3.595]}, "their_places": {"r²SCAN+rVV10": ["Γ, with 48% and 52% on the layers from the bottom", "0.53 of the way from Γ to K, with 59% and 41% on the layers from the bottom"], "rev-vdW-DF2 with spin–orbit coupling": ["Γ, with 48% and 52% on the layers from the bottom", "0.56 of the way from Γ to K, with 59% and 41% on the layers from the bottom"], "HSE06": ["Γ, with 48% and 52% on the layers from the bottom", "0.53 of the way from Γ to K, with 58% and 42% on the layers from the bottom"]}, "splitting_of_the_top_two_filled_levels_at_K_meV": {"r²SCAN+rVV10": 56.0, "rev-vdW-DF2": 64.0, "rev-vdW-DF2 with spin–orbit coupling": 64.0, "optB86b-vdW": 60.0, "LDA": 86.0, "HSE06": 52.0}}, "bridge": {"sites": "midway between the hollows", "energy_over_the_first_hollow_meV_per_cell": {"r²SCAN+rVV10": 13.54, "LDA": 17.93, "HSE06-D3(BJ)": 25.3, "RPA@PBEsol": 12.52}, "spacing_A": {"r²SCAN+rVV10": 3.234, "LDA": 3.07}, "upward_force_left_on_the_upper_layer_eV_per_A_per_cell": {"HSE06-D3(BJ)": -0.123}}, "eclipsed": {"sites": "AbA AbA", "energy_over_the_first_hollow_meV_per_cell": {"r²SCAN+rVV10": 64.94, "optB86b-vdW": 64.68, "LDA": 64.55, "HSE06-D3(BJ)": 116.12}, "spacing_A": {"r²SCAN+rVV10": 3.698, "rev-vdW-DF2": 3.625, "optB86b-vdW": 3.633, "LDA": 3.657}, "upward_force_left_on_the_upper_layer_eV_per_A_per_cell": {"HSE06-D3(BJ)": -0.098}}}, "sliding_between_the_hollows": {"change_in_the_step_from_the_first_to_the_second_mV": {"r²SCAN+rVV10": 108.9, "rev-vdW-DF2": 126.8, "optB86b-vdW": 119.4, "LDA": 168.6, "HSE06-D3(BJ)": 99.4}, "half_the_change_in_polarisation_pC_per_m": {"r²SCAN+rVV10": 0.482, "rev-vdW-DF2": 0.561, "optB86b-vdW": 0.529, "LDA": 0.746, "HSE06-D3(BJ)": 0.44}, "methods_agree_on_that_change's_sign": "yes", "barrier_from_the_lower_hollow_meV_per_cell": {"r²SCAN+rVV10": 13.54, "LDA": 17.93}, "barrier_from_the_lower_hollow_meV_per_A2": {"r²SCAN+rVV10": 1.621, "LDA": 2.22}, "largest_shear_stress_out_of_the_lower_hollow_MPa": {"r²SCAN+rVV10": 457.0, "optB86b-vdW": 490.0, "LDA": 645.0}}, "lone_wall_between_opposite_domains": {"model": "These are worked out from each method's sliding curve and the layer's stiffness, by the continuum Frenkel–Kontorova model of two flat sheets that share the strain, and not from a cell with a wall in it. A shear wall runs along the slip, and a tensile one across it. The width is the slip over its steepest gradient.", "layer's_C11_and_C12_N_per_m": {"r²SCAN+rVV10": [176.9, 38.7], "rev-vdW-DF2": [171.0, 35.3], "optB86b-vdW": [172.1, 35.6], "LDA": [183.1, 36.2]}, "shear_wall's_energy_eV_per_nm": {"r²SCAN+rVV10": 1.001, "rev-vdW-DF2": 1.053, "optB86b-vdW": 1.027, "LDA": 1.202}, "shear_wall's_width_nm": {"r²SCAN+rVV10": 4.63, "rev-vdW-DF2": 4.31, "optB86b-vdW": 4.44, "LDA": 4.01}, "tensile_wall's_energy_eV_per_nm": {"r²SCAN+rVV10": 1.602, "rev-vdW-DF2": 1.671, "optB86b-vdW": 1.631, "LDA": 1.899}, "tensile_wall's_width_nm": {"r²SCAN+rVV10": 7.4, "rev-vdW-DF2": 6.85, "optB86b-vdW": 7.05, "LDA": 6.33}}, "r²SCAN+rVV10_along_the_long_diagonal": {"shift_from_the_eclipsed_stacking_A": [0.0, 0.897, 1.793, 2.242, 2.69], "energy_meV_per_cell": [64.94, 40.55, 0.0, 7.72, 13.54], "spacing_A": [3.698, 3.456, 3.128, 3.18, 3.234], "potential's_step_mV": [0.0, -9.2, -54.5, -35.4, 0.0]}, "r²SCAN+rVV10_structure_in_the_first_hollow": {"cell_A": [[2.69, -1.5531, 0.0], [2.69, 1.5531, 0.0], [0.0, 0.0, 24.0]], "fractional_positions": {"Se": "0.0000 0.0000 0.2968; 0.3333 0.3333 0.7032", "Mo": "0.3333 0.3333 0.3694; 0.6667 0.6667 0.6306", "S": "0.0000 0.0000 0.4348; 0.3333 0.3333 0.5652"}}, "run_times": ["r²SCAN+rVV10 relaxation in VASP, 8 runs (3 to 6 atoms): 58 to 320 s each on 8 vCPUs (AMD EPYC, Intel Xeon).", "r²SCAN+rVV10 relaxation in VASP, 4 runs (6 atoms): 219 to 306 s each on 16 vCPUs (AMD EPYC, Intel Xeon).", "r²SCAN+rVV10 single point and bands in VASP (6 atoms): 166 s on 16 vCPUs (AMD EPYC).", "r²SCAN+rVV10 single points in VASP, 2 runs (6 atoms): 118 to 406 s each on 8 vCPUs (AMD EPYC, Intel Xeon).", "rev-vdW-DF2 relaxation in VASP, 10 runs (3 to 6 atoms): 22 to 297 s each on 8 vCPUs (AMD EPYC, Intel Xeon).", "rev-vdW-DF2 single point and bands in VASP (6 atoms): 80 s on 8 vCPUs (AMD EPYC).", "rev-vdW-DF2 single point and bands with spin–orbit coupling in VASP (6 atoms): 239 s on 16 vCPUs (AMD EPYC).", "rev-vdW-DF2 single points in VASP (6 atoms): 164 s on 8 vCPUs (AMD EPYC).", "optB86b-vdW relaxation in VASP, 10 runs (3 to 6 atoms): 48 to 788 s each on 8 vCPUs (AMD EPYC, Intel Xeon).", "optB86b-vdW single point and bands in VASP (6 atoms): 65 s on 8 vCPUs (AMD EPYC).", "optB86b-vdW single points in VASP (6 atoms): 286 s on 8 vCPUs (AMD EPYC).", "LDA relaxation in VASP, 10 runs (3 to 6 atoms): 18 to 246 s each on 8 vCPUs (AMD EPYC, Intel Xeon).", "LDA single point and bands in VASP (6 atoms): 77 s on 8 vCPUs (AMD EPYC).", "LDA single points in VASP (6 atoms): 105 s on 8 vCPUs (Intel Xeon).", "HSE06-D3(BJ) single point in VASP, 3 runs (6 atoms): 521 to 1,177 s each on 32 vCPUs (AMD EPYC, Intel Xeon).", "r²SCAN+rVV10 single points with spin in VASP (6 atoms): 399 s on 8 vCPUs (AMD EPYC).", "r²SCAN+rVV10 single points of the layers, together and alone, in VASP (6 atoms): 229 s on 8 vCPUs (AMD EPYC).", "RPA single point on PBEsol's orbitals in VASP, 2 runs (6 atoms): 1,291 to 2,591 s each on 32 vCPUs (AMD EPYC)."]}